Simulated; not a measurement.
{"formula": "AuGaO2", "space_group": "R-3m", "property": "spin–orbit splittings at the band edges", "method": {"name": "r²SCAN with spin–orbit coupling", "program": "dft", "known_error": "In our tests on 11 semiconductors with no atom heavier than tellurium, r²SCAN's split-off energies were typically 5% under the measured ones (in Carrier and Wei, arXiv:cond-mat/0403409), while its gaps are usually too narrow, and its spin splittings have had only one test against measurement (Sakano et al., arXiv:1205.3005)."}, "notes": ["The bands, and so the gap, were made self-consistent with spin–orbit coupling, with no atom moved.", "The crystal has an inversion, which with time reversal keeps every level twofold, so no band's spins are split.", "Coordinates of k are in the reciprocal axes of the conventional cell."], "caution": "The crystal's structure or ground state is in some doubt; see the notes after the results.", "structure": {"cell": {"a": 3.003, "c": 18.48}, "sites": [["Au", "3a", 0, 0, 0], ["Ga", "3b", 0, 0, 0.5], ["O", "6c", 0, 0, 0.1132]], "relaxed_in": "r²SCAN", "starting_structure": "a calculated one from the Open Quantum Materials Database"}, "values": {"r²SCAN_gap_without_the_coupling_eV": 0.24, "r²SCAN_gap_with_the_coupling_eV": 0.19, "valence_top_at": "zone-boundary point k = (0, 0.5, 1)", "conduction_bottom_at": "Γ", "valence_spin_splitting_meV": 0, "valence_spin_splitting_coefficient_α_eV_Å": 0, "conduction_spin_splitting_meV": 0, "conduction_spin_splitting_coefficient_α_eV_Å": 0}, "ground_state": {"method": "r²SCAN", "program": "dft", "energy_above_hull_meV_per_atom": 3, "magnetic_order": "none"}, "notes_on_the_results": {"notes": ["Without the coupling, neither edge is a threefold level that lies clear of the other bands, so no split-off energy is given.", "The remaining notes are on the crystal's structure and ground state.", "In r²SCAN, a gap as narrow as this crystal's is often half the real one, or less."]}, "run_times": {"this_property": ["r²SCAN+SOC single point with band energies (4 atoms, 432 k-points, with a search for the band edges over many further k-points): 8 s on 4 vCPUs (AMD EPYC)."]}}